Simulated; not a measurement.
{"formula": "Cs2ReI4Cl2", "space_group": "C2/m", "property": "refractive index and optical absorption", "method": {"name": "r²SCAN+rVV10 by independent particles, moved to HSE06's gap, without excitons, local fields, phonons or spin–orbit coupling", "program": "dft", "known_error": "We have no test on magnets, and in our tests on 54 other crystals with direct gaps over 1.2 eV, it missed the refractive index measured below the gap by 3% on average."}, "notes": ["In a magnet one shift for all transitions is crude, and those within an ion's own shell, which colour many such crystals, are missing. If p, d or f levels of Re and I form a band edge, spin–orbit coupling mixes them, which can brighten a weak or forbidden transition, though not one that parity forbids, and can shrink the spread between polarisations.", "Spin–orbit coupling, which is left out, may change the gap and this spectrum.", "The onsets share the error of HSE06's gap. In our one test on a magnet of a 4d or 5d metal HSE06's gap was about 2 eV wider than the measured one, and in 44 magnetic insulators of 3d metals it missed by 0.7 eV on average.", "The remaining notes are on the crystal's structure and ground state.", "Without a U, the gap in r²SCAN+rVV10 of a compound with moments on an open d shell can be several times too narrow.", "With spin–orbit coupling a gap in r²SCAN+rVV10 is usually too narrow, so it needn't be nearer the real one than the gap without.", "The magnetic orders were compared without spin–orbit coupling, which is strong on Re, and can change which is lowest.", "r²SCAN+rVV10 can choose the wrong magnetic order, or give one to a crystal that really has none."], "structure": {"cell": {"a": 10.78, "b": 11.277, "c": 7.792, "beta": 133.85}, "sites": [["Cs", "4h", 0, 0.2287, 0.5], ["Re", "2a", 0, 0, 0], ["I", "4g", 0, 0.2432, 0], ["I", "4i", 0.2686, 0, 0.4857], ["Cl", "4i", 0.1983, 0, 0.9596]], "relaxed_in": "r²SCAN+rVV10", "starting_structure": "a calculated one from the Alexandria database"}, "values": {"refractive_index_at_long_wavelengths": 2.09, "electronic_permittivity": 4.39, "refractive_index_at_589_nm": 2.29, "refractive_index_at_589_nm_by_polarisation": {"at 4° from a": 2.05, "at 51° from c": 2.4, "at 19° from b": 2.41}, "birefringence_at_long_wavelengths": 0.2, "birefringence_at_589_nm": 0.362, "abbe_number": null, "onset_of_direct_absorption_at_1_per_μm_eV": 2.48, "onset_above_band_gap_eV": 0.22, "onset_of_direct_absorption_at_10_per_μm_eV": 2.54, "direct_absorption_at_589_nm_per_μm": 0, "efficiency_of_an_ideal_solar_cell_0.5_μm_thick_by_direct_absorption_percent": 12.2}, "ground_state": {"method": "r²SCAN+rVV10", "program": "dft", "energy_above_hull_meV_per_atom": 22, "magnetic_order": "antiferromagnetic"}, "notes_on_the_results": {"notes": ["Every transition is moved up by 0.68 eV, which makes the least direct gap 2.36 eV, as in HSE06. The band gap in HSE06 is 2.26 eV, and without phonons nothing is absorbed between the two.", "The transition across r²SCAN+rVV10's least direct gap is forbidden or nearly so: its Kane energy 2|p|²/m is under 0.01 eV. The first transition at that point whose mean Kane energy is 1 eV or more lies 1.76 eV higher.", "Some polarisation reaches 1 per μm at 2.47 eV, and at 2.78 eV all of them do, a spread of 0.31 eV. The first polarisation lies nearly perpendicular to the ab plane and the last at 3° from a, 85° apart.", "Up to 9 eV, the mean ε₂, smoothed by 0.1 eV, has peaks of 2.4 at 2.7 eV, 3.4 at 4.2 eV, 2.3 at 5.5 eV and 5.0 at 7.8 eV.", "The mean index rises by 0.6231 from 656 to 486 nm, for an Abbe number of 2.1, which doesn't count, since the crystal absorbs at or near those wavelengths.", "Sunlight (AM1.5G) offers 9.6 mA/cm² above the band gap of 2.26 eV, of which a film 500 nm thick on a mirror, with no reflection at its front, absorbs 6.8 by direct transitions. With only the radiative loss of a perfect absorber with that gap, a film's efficiency would be 12.2%."]}, "run_times": {"this_property": ["HSE06 single point with band energies (18 atoms, 12 k-points, bands at 9 k-points, spin-polarised): 42 s on 32 vCPUs (AMD EPYC).", "r²SCAN+rVV10 single point with independent-particle optics (18 atoms, 64 k-points, 240 bands, k·p interpolation between the k-points, spin-polarised): 4.5 min on 16 vCPUs (Intel Xeon).", "r²SCAN+rVV10 single point with independent-particle optics (18 atoms, 64 k-points, 1 k-point for the optics, 48 empty bands, spin-polarised): 98 s on 16 vCPUs (Intel Xeon).", "Together these used 2.0 vCPU-hours."]}}